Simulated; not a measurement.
{"title": "Selective deposition: MoCl₅ [molybdenum pentachloride] on a layer of the inhibitor triazole [1,2,4-triazole] on bare W(110)", "layer": {"each_molecule_binds_by": "triazole → C₂H₃N₃*", "molecules_in_the_full_cell": 4, "molecules_per_nm2": 2.7, "note": "The layer is taken as given here, whether or not it would form and last at a process's temperature."}, "notation": "A star marks what is bound to the surface, and an inhibitor's group is written as its formula in square brackets.", "series": [{"series": "Selective deposition: MoCl₅ [molybdenum pentachloride] on a layer of triazole [1,2,4-triazole] on each surface", "what_changes": "the surface"}, {"series": "Selective deposition: each precursor on a layer of triazole [1,2,4-triazole] on bare W(110)", "what_changes": "the precursor"}, {"series": "Selective deposition: MoCl₅ [molybdenum pentachloride] on a layer of each inhibitor on bare W(110)", "what_changes": "the inhibitor"}], "method": {"slab": "The slab was cut from the bulk crystal, with 4 atomic layers. The lowest 2 are held at the bulk's places. Its pattern was then repeated in a wider cell. Learned potentials proposed the layer's packing. For this record DFT relaxed all but the 42 held atoms of the slab's 116 (W₈₄C₈H₁₂N₁₂), in a periodic cell of 12.94 by 12.94 Å at 118° (1.48 nm²) that is 25 Å high. Those atoms and that height are the full layer's.", "dft": "Plane-wave PAW DFT, with a cutoff of 510 eV (around which the plane waves fade out), a 2×2 mesh of k-points shifted from Γ by 0.5 and 0.5 of a step, Gaussian smearing of 0.2 eV and a dipole correction. Each gas is one molecule in a box, at the same cutoff. Structures were converged on r²SCAN+rVV10's own forces, to 0.05 eV/Å, or at worst 0.1, unless a doubt says otherwise, by our optimiser, in which a learned potential only chooses the next point. Each energy is then a single point with a search for lower electronic states, magnetic ones included. The values in optB88-vdW and rev-vdW-DF2 are such single points on r²SCAN+rVV10's structures, and not those methods' own minima or saddles.", "search": "The structures were proposed by the potential PET-MAD (PET-MAD-S 1.6, learned from r²SCAN without spin), with D3(BJ) added. For binding, the whole precursor was dropped on the layer from up to 32 starts, and the lowest were briefly annealed with the layer. A reaction's own start counts as bound too, unless the potential's way in to it has a hump that would hinder it. A lower start behind such a hump is noted, or listed as a reaction if it binds by over 1.8 eV. Each search's energies count from the lowest, in DFT, of a few forms of the layer alone, among them any lower one that it had itself made. These reactions were searched, unless a note says otherwise: the sort that is fastest on the clean face and up to two others, at the roomiest places that the layer leaves, and the likeliest of a few sorts of attack on the inhibitor. For each, the precursor was lowered into the layer from up to 32 starts, held with its bonds half made, and annealed. The lowest structures were climbed to saddles, or scanned along those bonds. Where the top was low, the precursor was also drawn back out by stages, to look for a higher point on its way in. DFT then converged the best path's top and its products, but didn't follow the path between them. A saddle has a negative curvature in DFT along the reacting bonds, and may have soft unstable motions besides. Where none was reached, the top is a structure that springs held, without the springs' energy, which can lie above or below the true saddle. Where the way in has a top too, the values are for the one whose free energy at 500 K is estimated to be higher, and each rate takes whichever is higher by its own method and temperature. A second learned potential also annealed some of the best structures, and its structure is used where DFT found that clearly lower. A lower pose or path, or another reaction altogether, may exist.", "warnings": "The optimiser's points go through the program's interface for dynamics, which can warn of a trajectory's energy whenever the search jumps to an unrelated structure. A real change of electronic state at a given structure shows against its single point, and is then listed as a doubt.", "states": "All of these are r²SCAN+rVV10's, unless a key names another method. An atom's number is its place in the cell, and a bonded neighbour is any atom within about 1.3 times the sum of the covalent radii, which at a saddle can be a mere contact. Energies count from the surface before the step, with any arriving gas far away. Atoms' moments are Hirshfeld's. The dipole is the whole cell's, and is positive where its positive end is on top. The room above a site is the mean distance to the inhibitors' nearest heavy atom from points 1.5, 3 and 4.5 Å above it, each counted up to 6 Å. Positions are those of the precursor and the atoms that hold it, with the vacuum along +z.", "rates": "Rates are by transition-state theory, from each named method's energies on r²SCAN+rVV10's structures, with a value for each temperature. The spread is the range of the methods' logarithms. rev-vdW-DF2 and optB88-vdW are close kin, so their agreement shows little. Gases are ideal, with their translation, rigid rotation, symmetry number and spin. Vibrations from the clean face are r²SCAN+rVV10's harmonic ones for the same sort of state without the inhibitor, so they leave out any entropy that crowding takes. Estimated vibrations come from a rule of ours, which turns a gas's rigid motions into soft vibrations and is fitted to calculated ones, so their prefactors are only typical ones. On 919 calculated states, most of them outside that fit, it misses the free energy's thermal part by 12% on average (about 13-fold in a rate at 280 °C), and by far more with bulky ligands, so it's shifted to match a like calculated state where there is one. Every site is taken to cover 0.2 nm², to match the calculated one, to ignore its neighbours and to trap each molecule that strikes it while it's empty. Desorption follows from that by detailed balance. “At once” marks a constant over kT/h, about 10¹³ s⁻¹, where this theory fails and no spread is given. A reaction's rate is how fast an unreacted site is converted for good, if that were its only reaction. A product can fall back until its by-product leaves, or until a further step uses it up, which is assumed to take a second. Only the time that a site spends unreacted is counted, so a rate can exceed that step's. A reaction with no barrier, whose product lies below the bound molecule, is taken straight from the gas, with no wait as that molecule, so its rate is an upper limit. The rate includes the wait for a molecule, so it can't exceed the collisions, and methods that all reach that limit may still differ on the barrier. Tunnelling, other conformers and a weakly bound molecule's free gliding are left out, so the spread isn't the whole error. These are single steps on an ideal face, and not rates of growth."}, "known_errors": ["This method's transition states missed our check against measurements: r²SCAN+rVV10 put 18 of 19, mostly of small molecules on silicon and metals, lower against the gas than experiments do, and was off by 0.38 eV on average (76% of their mean size, or 3.7 decades in a rate at 250 °C), and rev-vdW-DF2 by 0.30 eV (59%). A second check judged r²SCAN+rVV10's mean errors by pass marks that we fixed beforehand. Its measurements are mostly of small molecules, and its desorptions mostly of weakly bound ones, near 200 K. The 55 free-energy barriers to desorption from metals were 22% off, mostly too high, which passes, but is no better than guessing one value for all (rev-vdW-DF2 was 30% off, mostly too low, and misses). Without Au and Ag r²SCAN+rVV10's error is 32%, which would miss. The 31 on bare oxides and graphite were 18% off, which passes (rev-vdW-DF2 was 29% off, and misses). The 20 prefactors of desorption were 1.5 decades off, mostly too high, which only just passes, but is no better than guessing one value for all. The 16 free-energy barriers to a first reaction on metals were 26% off, mostly too low, which misses (rev-vdW-DF2 was 26% off, mostly too low, and misses). The 14 free-energy barriers to a layer's decomposition on metals were 51% off, mostly too high, which misses, and is no better than guessing one value for all (rev-vdW-DF2 was 50% off, and misses). The worst was four times too high, in a perfect layer that left its fragments no free site, and 3 more layers gave no value. The 10 chances that a precursor reacts at a collision were 4.2 decades off, too high in 8, which misses, and is no better than guessing one value for all (rev-vdW-DF2 was 4.0 decades off, too high in 8, and misses). About half of those references are our estimates from the dose that saturates a face, whereas the calculation is for its best site. The 12 chances that H₂ or CH₄ reacts at a collision with a metal were 1.6 decades off, too high in 12, which passes (rev-vdW-DF2 was 1.0 decades off, too high in 10, and passes). The 43 full layers' densities were 27% off, which misses. On metals the outcome was right for 42 of 43 molecules that react on heating, and 18 of 27 that leave whole, which misses. Another 5 of its slowest cases hadn't ended. No rate was checked for a precursor of Mo, Ru or Hf, on a native oxide, or for any precursor on a layer.", "The layer is one packing in a small periodic cell, on an ideal slab, and a missing molecule repeats in every cell. A real layer has a range of gaps, and boundaries and dirt, and can spread aside to make room. A co-reactant can also change it, as by hydrolysing a silane's remaining ligands. So these numbers don't say whether a real film grows. No barrier in a layer has been checked against a measurement.", "Forty cases on layers were searched again, from another seed and with twice the effort. In r²SCAN+rVV10, 76 bound states moved by 0.06 eV on average (5% of the binding), and three were lower by 0.2 to 0.9 eV. 126 reactions' tops moved by 0.15 eV (13% of their mean distance from the gas's level): 12 were lower by 0.2 to 1.3 eV, and 14 higher by 0.2 to 1.0. So the fastest rate at 250 °C moved over a hundredfold on 17 of 75 faces. Both searches share their potentials and their rules for sites, and can miss the same path.", "Outside the rates, energies are electronic ones, extrapolated to no smearing, with no zero-point, thermal or entropy terms and no spin–orbit coupling. They hold for this slab and coverage, and the slab's size wasn't varied for this case.", "These are calculated steps on ideal slabs, and no forecast of whether or where a film grows, even where the methods agree. A rule that we built on such steps called 22 of 50 published cases of selective deposition rightly (44%), where always saying “no selectivity” gets 25."], "on_the_full_layer": {"the_layer_alone": {"room_above_the_roomiest_site_Å": 3.4, "work_function_eV": 3.46, "dipole_e_Å": 1.3}, "binding": {"doubts": ["Some of these results are doubtful; see the notes after them."], "value": {"quantity": "adsorption energy of the whole precursor, which is negative where it binds", "eV": {"r²SCAN+rVV10": -2.6, "optB88-vdW": -2.26, "rev-vdW-DF2": -2.25}, "agreement": "The slab's 3 methods with dispersion agree on the sign, and span 0.35 eV, or 13% of r²SCAN+rVV10's value."}, "held_by": "bonding of its Mo to the face's W and bonding of its Cl to the face's W", "shortest_distances_Å": {"its Cl to the face's W": 2.49, "its Mo to the face's W": 2.75}, "height_of_its_Mo_above_the_undisturbed_layer's_highest_heavy_atom_Å": 0.2, "bader_charge_of_the_bound_molecule_e": -1.65, "notes_on_the_results": {"doubts": ["The search moved inhibitors by up to 2.8 Å across the face, and the energies include that. No barrier to those moves was calculated, so the layer may block more than this shows."]}}, "reactions": [{"sort": "scission of its Mo–Cl bond", "equation": "MoCl₅ → MoCl₄* + Cl*", "outcome": "DFT converged a saddle. That top lies below the bound precursor, so no barrier from there was found.", "doubts": ["Some of these results are doubtful; see the notes after them."], "values": [{"quantity": "energy of the saddle, from the layer and the gas apart", "eV": {"r²SCAN+rVV10": -3.34, "optB88-vdW": -3.01, "rev-vdW-DF2": -3.03}, "agreement": "The slab's 3 methods with dispersion agree on the sign, and span 0.33 eV, or 10% of r²SCAN+rVV10's value."}, {"quantity": "that top less the same reaction's on the clean face, each from its own reactants apart, in its own cell and at its own best site, which needn't be the same one", "eV": {"r²SCAN+rVV10": 3.41, "optB88-vdW": 2.98, "rev-vdW-DF2": 3.11}, "agreement": "The slab's 3 methods with dispersion agree on the sign, and span 0.43 eV, or 13% of r²SCAN+rVV10's value."}, {"quantity": "reaction energy with all the products on the surface, from the layer and the gas apart", "eV": {"r²SCAN+rVV10": -3.58, "optB88-vdW": -3.22, "rev-vdW-DF2": -3.26}, "agreement": "The slab's 3 methods with dispersion agree on the sign, and span 0.36 eV, or 10% of r²SCAN+rVV10's value."}], "states": [{"state": "the reaction's top", "energy_eV": -3.34, "lengths_Å": {"Mo117–Cl120": 3.12, "Mo117–W64": 2.94, "Cl120–W84": 3.31}, "height_of_its_Mo_above_the_undisturbed_layer's_highest_heavy_atom_Å": 0.0, "bonded_neighbours_Å": {"W64": "Cl121 2.51, 10 W at 2.70 to 3.19, Mo117 2.94", "W84": "Mo117 2.63, 10 W at 2.66 to 3.15, Cl122 2.71", "Mo117": "Cl118 2.35, Cl121 2.41, Cl119 2.43, Cl122 2.44, W84 2.63, W64 2.94, W68 2.98", "Cl120": "W67 2.53, W83 2.56"}, "bader_charges_e": {"W64": 0.18, "W84": 0.15, "Mo117": 1.18, "Cl120": -0.62}, "moments_muB": {"cell": 0.43, "W64": -0.05, "W84": -0.02, "Mo117": 0.55, "Cl120": 0.01}, "work_function_eV": 4.69, "dipole_e_Å": 0.3}, {"state": "the products on the surface", "energy_eV": -3.58, "lengths_Å": {"Mo117–Cl120": 4.54, "Mo117–W64": 2.76, "Cl120–W84": 2.6}, "height_of_its_Mo_above_the_undisturbed_layer's_highest_heavy_atom_Å": 0.1, "bonded_neighbours_Å": {"W64": "Cl121 2.55, 10 W at 2.67 to 3.19, Mo117 2.76", "W84": "Cl120 2.60, 10 W at 2.67 to 3.21", "Mo117": "N102 2.14, C101 2.16, Cl118 2.40, Cl121 2.46, Cl119 2.47, Cl122 2.49, W64 2.76, W81 2.76, W82 3.35", "Cl120": "W83 2.44, W84 2.60, W67 2.68"}, "bader_charges_e": {"W64": 0.13, "W84": 0.24, "Mo117": 1.38, "Cl120": -0.6}, "work_function_eV": 5.0, "dipole_e_Å": 0.04}], "notes_on_the_results": {"doubts": ["Its saddle wasn't followed down to the reactants and the products.", "The search moved inhibitors by up to 2.8 Å across the face, and the energies include that. No barrier to those moves was calculated, so the layer may block more than this shows."]}}, {"sort": "the reaction of a pose as DFT relaxed it", "equation": "MoCl₅ → its products* (Mo–Cl parted)", "outcome": "A pose that the learned potential had reached from the gas, with springs keeping the precursor whole, reacted as DFT relaxed it. No barrier before that pose was searched for.", "values": [{"quantity": "reaction energy with all the products on the surface, from the layer and the gas apart", "eV": {"r²SCAN+rVV10": -3.13, "optB88-vdW": -2.53, "rev-vdW-DF2": -2.46}, "agreement": "The slab's 3 methods with dispersion agree on the sign, and span 0.67 eV, or 21% of r²SCAN+rVV10's value."}], "states": [{"state": "the products on the surface", "energy_eV": -3.13, "height_of_its_Mo_above_the_undisturbed_layer's_highest_heavy_atom_Å": 1.1, "bonded_neighbours_Å": {"Mo117": "N113 2.09, C109 2.22, Cl121 2.32, Cl120 2.34, Cl122 2.37, Cl119 2.73, Cl118 2.97"}, "bader_charges_e": {"Mo117": 1.77}, "moments_muB": {"cell": 2.04, "Mo117": 1.65}, "work_function_eV": 5.22, "dipole_e_Å": -0.14}], "positions_Å": {"the products on the surface": "W64 2.33 3.80 12.62; W67 5.25 -0.49 12.85; W83 2.82 -1.69 12.87; W84 2.43 1.10 12.68; C109 0.52 -0.97 14.83; N113 1.64 -0.38 14.08; Mo117 2.10 -0.04 16.09; Cl118 2.51 2.62 14.82; Cl119 4.33 -1.23 15.09; Cl120 0.30 1.16 16.97; Cl121 2.00 -1.97 17.37; Cl122 3.65 1.01 17.54"}}], "not_searched": ["No further reaction was searched, since in the learned potential the precursor reacts freely with the face itself."], "rates": {"celsius": [250, 400, 550], "gas_pressure_Pa": 10, "log10_collisions_with_a_site_per_second": [4.1, 4.1, 4.0], "the_whole_molecule": {"vibrations": "estimated", "entropy_of_adsorption_J_per_mol_K_at_400_C_and_1_bar": -207, "desorption": {"log10_prefactor_per_second_at_400_C": 18.7, "arrhenius_activation_energy_eV_at_400_C": {"r²SCAN+rVV10": 2.52, "rev-vdW-DF2": 2.17, "optB88-vdW": 2.17}, "log10_rate_constant_per_second": {"r²SCAN+rVV10": [-5.6, -0.2, 3.3], "rev-vdW-DF2": [-2.3, 2.4, 5.4], "optB88-vdW": [-2.3, 2.4, 5.3], "spread": [3.3, 2.6, 2.1]}}, "log10_share_of_sites_taken_if_it_did_not_react": {"r²SCAN+rVV10": [0.0, 0.0, -0.1], "rev-vdW-DF2": [0.0, 0.0, -1.3], "optB88-vdW": [0.0, 0.0, -1.3], "spread": [0.0, 0.0, 1.2]}}, "reactions": [{"equation": "MoCl₅ → MoCl₄* + Cl*", "vibrations": "from the clean face and estimated", "over_its_transition_state_from_the_bound_molecule": {"log10_rate_constant_per_second": {"r²SCAN+rVV10": ["at once", "at once", "at once"], "rev-vdW-DF2": ["at once", "at once", "at once"], "optB88-vdW": ["at once", "at once", "at once"]}}, "log10_reverse_rate_constant_per_second": {"r²SCAN+rVV10": [10.0, 10.5, 10.8], "rev-vdW-DF2": [10.0, 10.5, 10.8], "optB88-vdW": [10.3, 10.7, 11.0], "spread": [0.3, 0.2, 0.2]}, "log10_chance_that_a_colliding_molecule_reacts_before_it_leaves": {"r²SCAN+rVV10": [0.0, 0.0, 0.0], "rev-vdW-DF2": [0.0, 0.0, 0.0], "optB88-vdW": [0.0, 0.0, 0.0], "spread": [0.0, 0.0, 0.0]}, "log10_rate_per_site_per_second_if_it_were_the_only_reaction": {"r²SCAN+rVV10": [4.1, 4.1, 4.0], "rev-vdW-DF2": [4.1, 4.1, 4.0], "optB88-vdW": [4.1, 4.1, 4.0], "spread": [0.0, 0.0, 0.0]}}, {"equation": "MoCl₅ → its products* (Mo–Cl parted)", "note": "No barrier was found on the path to its product, so its rate is an upper limit.", "vibrations": "estimated", "log10_chance_that_a_colliding_molecule_reacts_before_it_leaves": {"r²SCAN+rVV10": [0.0, 0.0, -0.1], "rev-vdW-DF2": [0.0, -0.5, -3.5], "optB88-vdW": [0.0, -0.2, -3.1], "spread": [0.0, 0.5, 3.4]}, "log10_rate_per_site_per_second_if_it_were_the_only_reaction": {"r²SCAN+rVV10": [4.1, 4.1, 4.0], "rev-vdW-DF2": [4.1, 3.6, 0.5], "optB88-vdW": [4.1, 3.9, 1.0], "spread": [0.0, 0.5, 3.5]}}]}}, "on_the_layer_with_one_molecule_missing": {"the_layer_alone": {"room_above_the_roomiest_site_Å": 3.5, "work_function_eV": 3.66, "dipole_e_Å": 1.12}, "binding": {"value": {"quantity": "adsorption energy of the whole precursor, which is negative where it binds", "eV": {"r²SCAN+rVV10": -6.78, "optB88-vdW": -6.11, "rev-vdW-DF2": -6.2}, "agreement": "The slab's 3 methods with dispersion agree on the sign, and span 0.67 eV, or 10% of r²SCAN+rVV10's value."}, "held_by": "bonding of its Mo to the face's W, bonding of its Cl to the face's W and hydrogen bonding of its Cl to an inhibitor's H", "shortest_distances_Å": {"its Mo to the face's W": 2.65, "its Cl to the face's W": 2.44}, "height_of_its_Mo_above_the_undisturbed_layer's_highest_heavy_atom_Å": 0.0, "bader_charge_of_the_bound_molecule_e": -1.73}, "reactions": [{"sort": "scission of its Mo–Cl bond", "equation": "MoCl₅ → MoCl₄* + Cl*", "outcome": "DFT converged a saddle, which in the learned potential leads from the whole precursor to the products. On the way in between the inhibitors, the potential found no hump that lay above both its own top of the reaction and a level 1.1 eV under the gas.", "values": [{"quantity": "energy of the saddle, from the layer and the gas apart", "eV": {"r²SCAN+rVV10": -6.57, "optB88-vdW": -5.94, "rev-vdW-DF2": -6.01}, "agreement": "The slab's 3 methods with dispersion agree on the sign, and span 0.63 eV, or 10% of r²SCAN+rVV10's value."}, {"quantity": "barrier, from the bound precursor to the saddle", "eV": {"r²SCAN+rVV10": 0.21, "optB88-vdW": 0.18, "rev-vdW-DF2": 0.19}, "agreement": "The slab's 3 methods with dispersion span 0.03 eV, or 14% of r²SCAN+rVV10's value."}, {"quantity": "that top less the same reaction's on the clean face, each from its own reactants apart, in its own cell and at its own best site, which needn't be the same one", "eV": {"r²SCAN+rVV10": 0.19, "optB88-vdW": 0.06, "rev-vdW-DF2": 0.13}, "agreement": "The slab's 3 methods with dispersion agree on the sign, and span 0.13 eV, or 68% of r²SCAN+rVV10's value."}, {"quantity": "reaction energy with all the products on the surface, from the layer and the gas apart", "eV": {"r²SCAN+rVV10": -6.62, "optB88-vdW": -5.98, "rev-vdW-DF2": -6.06}, "agreement": "The slab's 3 methods with dispersion agree on the sign, and span 0.64 eV, or 10% of r²SCAN+rVV10's value."}], "states": [{"state": "the reaction's top", "energy_eV": -6.57, "lengths_Å": {"Mo109–Cl111": 2.81, "Cl111–W64": 2.76}, "height_of_its_Mo_above_the_undisturbed_layer's_highest_heavy_atom_Å": 0.0, "bonded_neighbours_Å": {"W64": "10 W at 2.65 to 3.17, Cl111 2.76", "Mo109": "Cl114 2.36, Cl113 2.39, Cl112 2.45, Cl110 2.54, Cl111 2.81, W71 2.69, W70 2.80, W65 2.91, W75 3.31", "Cl111": "W65 2.49, W64 2.76, Mo109 2.81"}, "bader_charges_e": {"W64": 0.14, "Mo109": 1.14, "Cl111": -0.6}, "moments_muB": {"cell": 0.93, "W64": 0.0, "Mo109": 0.91, "Cl111": 0.0}, "work_function_eV": 4.61, "dipole_e_Å": 0.36}, {"state": "the products on the surface", "energy_eV": -6.62, "lengths_Å": {"Mo109–Cl111": 3.32, "Cl111–W64": 2.47}, "height_of_its_Mo_above_the_undisturbed_layer's_highest_heavy_atom_Å": 0.0, "bonded_neighbours_Å": {"W64": "Cl111 2.47, 10 W at 2.63 to 3.18", "Mo109": "Cl113 2.37, Cl114 2.37, Cl112 2.41, Cl110 2.53, W71 2.65, W70 2.83, W65 3.00, W75 3.23", "Cl111": "W64 2.47, W65 2.56"}, "bader_charges_e": {"W64": 0.23, "Mo109": 1.1, "Cl111": -0.6}, "moments_muB": {"cell": 0.95, "W64": 0.01, "Mo109": 0.9, "Cl111": 0.0}, "work_function_eV": 4.49, "dipole_e_Å": 0.45}], "positions_Å": {"the reaction's top": "W64 2.29 3.80 12.64; W65 2.18 6.52 12.62; W66 -0.51 8.16 12.65; W70 4.71 7.63 12.71; W71 1.94 9.22 12.61; W75 4.40 10.36 12.79; Mo109 3.01 8.18 14.86; Cl110 0.52 8.69 14.94; Cl111 2.41 5.43 14.86; Cl112 4.13 10.33 15.24; Cl113 2.70 8.01 17.22; Cl114 5.14 7.20 15.10"}}], "not_searched": ["No further reaction was searched, since in the learned potential the precursor reacts freely with the face itself."], "note_on_the_rates": "The bound precursor hardly leaves at these temperatures, so its metal is taken up however slowly it then reacts.", "rates": {"celsius": [250, 400, 550], "gas_pressure_Pa": 10, "log10_collisions_with_a_site_per_second": [4.1, 4.1, 4.0], "the_whole_molecule": {"vibrations": "estimated", "entropy_of_adsorption_J_per_mol_K_at_400_C_and_1_bar": -207, "desorption": {"log10_prefactor_per_second_at_400_C": 18.7, "arrhenius_activation_energy_eV_at_400_C": {"r²SCAN+rVV10": 6.7, "rev-vdW-DF2": 6.12, "optB88-vdW": 6.03}, "log10_rate_constant_per_second": {"r²SCAN+rVV10": [-45.9, -31.5, -22.4], "rev-vdW-DF2": [-40.3, -27.1, -18.8], "optB88-vdW": [-39.5, -26.5, -18.3], "spread": [6.4, 5.0, 4.1]}}, "log10_share_of_sites_taken_if_it_did_not_react": {"r²SCAN+rVV10": [0.0, 0.0, 0.0], "rev-vdW-DF2": [0.0, 0.0, 0.0], "optB88-vdW": [0.0, 0.0, 0.0], "spread": [0.0, 0.0, 0.0]}}, "reactions": [{"equation": "MoCl₅ → MoCl₄* + Cl*", "note": "By r²SCAN+rVV10 at 250 °C its product mostly falls back, so its rate rests on the assumed further step, and would be higher if that is quicker, as when its parts move apart on the metal or one of them desorbs.", "vibrations": "from the clean face and estimated", "over_its_transition_state_from_the_bound_molecule": {"log10_prefactor_per_second_at_400_C": 13.2, "arrhenius_activation_energy_eV_at_400_C": {"r²SCAN+rVV10": 0.27, "rev-vdW-DF2": 0.25, "optB88-vdW": 0.24}, "log10_rate_constant_per_second": {"r²SCAN+rVV10": [10.6, 11.2, 11.5], "rev-vdW-DF2": [10.8, 11.4, 11.7], "optB88-vdW": [10.9, 11.4, 11.8], "spread": [0.3, 0.2, 0.3]}}, "log10_reverse_rate_constant_per_second": {"r²SCAN+rVV10": [11.7, 11.8, 11.9], "rev-vdW-DF2": [11.8, 11.9, 11.9], "optB88-vdW": [11.8, 11.9, 12.0], "spread": [0.1, 0.1, 0.1]}, "log10_rate_of_first_reaching_its_product_per_site_per_second": {"r²SCAN+rVV10": [4.1, 4.1, 4.0], "rev-vdW-DF2": [4.1, 4.1, 4.0], "optB88-vdW": [4.1, 4.1, 4.0], "spread": [0.0, 0.0, 0.0]}, "log10_rate_per_site_per_second": {"r²SCAN+rVV10": [-1.1, -0.7, -0.4], "rev-vdW-DF2": [-0.9, -0.5, -0.2], "optB88-vdW": [-0.9, -0.5, -0.2], "spread": [0.2, 0.2, 0.2]}}]}}, "run_times": ["annealing of the layer with the learned potential PET-MAD and D3(BJ), 2 runs (108 to 116 atoms): 231 to 476 s each on 16 vCPUs (Intel Xeon).", "search for the precursor's poses on the layer with the learned potential PET-MAD and D3(BJ), 2 runs (114 to 122 atoms): 478 to 624 s each on 16 vCPUs (AMD EPYC).", "search for the precursor's reaction in the layer with the learned potential PET-MAD and D3(BJ), 2 runs (114 to 122 atoms): 1,063 to 1,778 s each on 16 vCPUs (Intel Xeon).", "r²SCAN+rVV10 relaxation of a molecule in the DFT code, with the learned potential PET-MAD choosing the steps (6 atoms): 102 s on 8 vCPUs (AMD EPYC).", "r²SCAN+rVV10 single point of a molecule in the DFT code, with a search for lower electronic states (6 atoms): 49 s on 8 vCPUs (AMD EPYC).", "r²SCAN+rVV10 relaxation, with the learned potential PET-MAD choosing the steps, 8 runs (114 to 122 atoms): 354 to 1,085 s each on 32 vCPUs (AMD EPYC, Intel Xeon).", "anneals by molecular dynamics, and relaxations with a learned potential, and not DFT, 4 runs (114 to 122 atoms): 83 to 171 s each on one shared H100.", "r²SCAN+rVV10 single point, with a search for lower electronic states, 7 runs (114 to 122 atoms): 240 to 893 s each on 32 vCPUs (AMD EPYC, Intel Xeon).", "r²SCAN+rVV10 relaxation, with the learned potential PET-MAD choosing the steps, 3 runs (108 to 116 atoms): 57 to 207 s each on 16 vCPUs (AMD EPYC).", "r²SCAN+rVV10 single point, with a search for lower electronic states, 2 runs (108 to 116 atoms): 715 to 813 s each on 16 vCPUs (AMD EPYC).", "r²SCAN+rVV10 search for a saddle in the DFT code, with the learned potential PET-MAD choosing the steps, 3 runs (114 to 122 atoms): 596 to 1,916 s each on 32 vCPUs (Intel Xeon).", "rev-vdW-DF2 single point, with a search for lower electronic states, 3 runs (108 to 122 atoms): 374 to 1,144 s each on 16 vCPUs (AMD EPYC, Intel Xeon).", "optB88-vdW single point, with a search for lower electronic states, 3 runs (108 to 122 atoms): 333 to 1,248 s each on 16 vCPUs (AMD EPYC, Intel Xeon).", "rev-vdW-DF2 single point of a molecule in the DFT code, with a search for lower electronic states (6 atoms): 35 s on 8 vCPUs (AMD EPYC).", "optB88-vdW single point of a molecule in the DFT code, with a search for lower electronic states (6 atoms): 52 s on 8 vCPUs (AMD EPYC).", "rev-vdW-DF2 single point, with a search for lower electronic states, 6 runs (114 to 122 atoms): 180 to 556 s each on 32 vCPUs (AMD EPYC, Intel Xeon).", "optB88-vdW single point, with a search for lower electronic states, 6 runs (114 to 122 atoms): 168 to 337 s each on 32 vCPUs (AMD EPYC, Intel Xeon)."]}